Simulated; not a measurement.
{"material": "amorphous In₇₀Sn₁₈Zn₁₂ oxide", "family": "amorphous oxide semiconductors", "design": {"base": "In", "second": "Sn", "second_percent": 18, "third": "Zn", "third_percent": 12, "fourth": null, "fourth_percent": 0}, "nominal_atomic_percent": {"In": 27.67, "O": 60.47, "Sn": 7.11, "Zn": 4.74}, "method": "One cell of this glass, which learned potentials quenched from the melt and DFT then relaxed. One cell's values scatter about the glass's. Springs kept the hot anions from pairing. So fast a quench leaves more disorder than a real glass has, and the composition may really crystallise or unmix. VASP then calculated the cells in r²SCAN+rVV10 at one k-point, without spin. A cell counts as relaxed if no force is over 0.15 eV/Å. A learned potential proposes how the ions follow a strain or a field, and directions in which it slides are pinned. That can leave one cell's modulus a fifth too high. The moduli are Voigt's averages, an upper bound. Neighbours are counted within 1.32 times the cation's usual distance to its three nearest anions, and their means are over the cations. The mean bond length averages each kind of bond's median. The formation energy is from the elements' crystals and molecules, whose runs had their own cutoff and k-meshes, with no correction. The electrons' responses are plain r²SCAN's. ε∞ is from our DFT code, by perturbation theory on a 3×3×3 mesh, with the cells as VASP had relaxed them. The ions' part of κ is VASP's, with Born charges from a finite field at one k-point. The spectrum is VASP's, of independent electrons on a 3×3×3 mesh, with the empty bands raised by HSE06's shift. Tauc's line is fitted where α is 30,000 to 200,000 per cm, and no gap is given where it ends well below the cells' lowest transitions. The index is at 633 nm, from our DFT code's ε∞, with that spectrum's dispersion.", "check_against_measurements": {"summary": "Against measurements on dense films and bulk glasses of oxides and oxynitrides, this method's mean error, and its root-mean-square error in a change, were: density 1% low and 5% (45 cases); Young's modulus 18% low and 21% (29 cases); index 1% high and 3% (34 cases); dielectric constant κ 3% low and 37% (76 cases); Tauc gap 13% low and 23% (31 cases, and 1 with no value). Over amorphous materials of all sorts, they were 1% high and 2% for 50 bond lengths, and 1% high and 13% for 53 coordination numbers. No formation energy or thermal conductivity was compared. Those cases had ε∞ from VASP's finite field at one k-point, so the index and κ with our DFT code's ε∞ haven't been compared with measurements.", "properties": {"density": {"bar": "met", "least_change_taken_as_resolved": "12%"}, "Young's modulus": {"bar": "missed, with an error in a change of 21% (23% among films), against a bar of 11% and 64% for predicting no change", "least_change_taken_as_resolved": "26%"}, "refractive index": {"bar": "missed, with an error in a change of 4.1% among films, against a bar of 3.5% and 19% for predicting no change", "least_change_taken_as_resolved": "7%"}, "dielectric constant κ": {"bar": "missed, with an error in a change of 37% (45% among films), against a bar of 15% and 90% for predicting no change", "least_change_taken_as_resolved": "57%"}, "mean bond length": {"bar": "missed, with an error in a change of 2.7% among films, against a bar of 2% and 22% for predicting no change", "least_change_taken_as_resolved": "4%"}, "mean coordination number": {"bar": "missed, with an error in a change of 13% (15% among films), against a bar of 10% and 69% for predicting no change", "least_change_taken_as_resolved": "17%"}}}, "atoms_in_the_cell": {"In": 28, "O": 61, "Sn": 7, "Zn": 5}, "density_g_per_cm3": 6.839, "youngs_modulus_gpa": 101.765, "mean_coordination": 5.55, "mean_bond_length_angstrom": 2.132, "formation_energy_ev_per_atom": -1.76, "static_dielectric_constant": 15.891, "refractive_index": 2.21, "bulk_modulus_gpa": 97.608, "shear_modulus_gpa": 38.366, "electronic_dielectric_constant": 4.553, "hse06_gap_between_levels_at_gamma_ev": 1.938, "failures": [], "structure_from_the_learned_potential": {"cubic_cell_side_angstrom": 10.937, "positions_angstrom": {"In": [[9.629, 7.066, 1.68], [1.257, 9.705, 1.997], [9.138, 2.28, 6.152], [4.103, 1.91, 6.337], [6.154, 7.55, 4.363], [9.197, 3.888, 0.793], [1.345, 1.347, 4.155], [1.168, 5.233, 10.145], [6.368, 3.43, 9.081], [10.694, 8.404, 9.632], [4.09, 4.102, 3.844], [8.401, 10.198, 6.991], [3.412, 9.488, 4.615], [6.622, 4.548, 5.883], [6.514, 5.632, 1.449], [5.921, 8.804, 1.573], [9.039, 8.98, 3.986], [0.728, 1.498, 0.282], [6.46, 0.074, 4.427], [8.82, 10.375, 1.061], [3.74, 6.123, 6.378], [3.098, 2.959, 9.341], [3.7, 1.021, 1.862], [1.266, 4.118, 2.215], [7.517, 8.051, 9.507], [3.201, 7.125, 1.685], [4.756, 9.354, 7.407], [5.868, 0.284, 9.698]], "O": [[2.68, 10.877, 3.329], [7.316, 9.124, 5.375], [4.396, 8.067, 5.825], [1.306, 8.465, 0.192], [7.985, 6.366, 8.287], [9.754, 3.583, 9.74], [8.25, 10.769, 3.131], [10.647, 2.874, 1.799], [5.489, 4.005, 2.283], [4.689, 4.265, 10.026], [5.227, 5.634, 7.713], [1.747, 9.96, 6.019], [8.276, 1.924, 1.463], [3.749, 7.922, 8.764], [5.185, 6.923, 2.363], [10.745, 6.322, 9.05], [6.599, 9.625, 8.315], [10.58, 3.448, 7.221], [10.074, 5.774, 6.399], [7.768, 3.761, 7.517], [2.353, 0.084, 0.496], [7.145, 4.02, 0.16], [1.562, 1.504, 9.084], [2.175, 8.207, 3.239], [7.574, 0.9, 6.044], [8.295, 3.654, 4.759], [7.385, 1.617, 9.401], [5.165, 5.694, 4.834], [10.056, 0.309, 10.566], [2.096, 4.638, 8.283], [9.055, 8.153, 0.005], [8.49, 5.28, 2.29], [6.084, 6.942, 10.644], [5.293, 9.387, 3.503], [7.646, 7.911, 2.612], [1.251, 9.555, 8.641], [0.034, 5.531, 1.003], [9.13, 8.804, 8.322], [4.679, 10.871, 5.842], [4.748, 2.21, 8.264], [10.011, 0.713, 7.579], [6.925, 9.954, 0.176], [0.364, 4.496, 4.355], [4.001, 10.582, 8.965], [0.348, 0.596, 2.29], [2.683, 2.63, 2.999], [7.759, 6.342, 5.233], [9.921, 8.843, 5.868], [10.189, 9.083, 2.181], [2.615, 5.51, 2.939], [3.979, 8.902, 0.74], [10.341, 1.44, 4.707], [2.925, 4.226, 5.722], [5.566, 1.183, 2.831], [1.862, 3.358, 0.136], [5.368, 2.978, 5.176], [2.014, 1.685, 6.202], [2.941, 6.181, 10.8], [1.693, 6.653, 6.008], [4.986, 1.616, 0.239], [10.273, 6.945, 3.732]], "Sn": [[2.813, 9.399, 10.076], [9.404, 4.929, 8.222], [4.52, 6.199, 9.532], [1.101, 0.363, 7.503], [9.354, 5.284, 4.403], [1.057, 4.609, 6.4], [6.384, 2.434, 1.46]], "Zn": [[9.307, 1.595, 9.292], [1.273, 6.592, 4.024], [9.536, 1.473, 2.968], [0.778, 8.341, 6.298], [8.801, 7.355, 6.71]]}}, "structure_relaxed_by_dft": {"cubic_cell_side_angstrom": 10.91, "positions_angstrom": {"In": [[9.613, 7.053, 1.677], [1.238, 9.684, 2.0], [9.115, 2.267, 6.147], [4.062, 1.946, 6.312], [6.137, 7.534, 4.362], [9.175, 3.886, 0.788], [1.318, 1.372, 4.129], [1.177, 5.21, 10.115], [6.357, 3.467, 9.023], [10.656, 8.377, 9.617], [4.094, 4.091, 3.816], [8.374, 10.166, 6.971], [3.402, 9.471, 4.601], [6.628, 4.501, 5.825], [6.507, 5.642, 1.45], [5.907, 8.811, 1.575], [9.01, 8.967, 3.98], [0.704, 1.5, 0.281], [6.424, 0.113, 4.421], [8.789, 10.374, 1.064], [3.752, 6.094, 6.377], [3.127, 2.914, 9.371], [3.679, 1.008, 1.85], [1.269, 4.118, 2.208], [7.48, 8.037, 9.48], [3.187, 7.122, 1.685], [4.715, 9.348, 7.377], [5.841, 0.306, 9.635]], "O": [[2.65, 10.862, 3.328], [7.292, 9.095, 5.376], [4.389, 8.034, 5.809], [1.297, 8.426, 0.211], [7.958, 6.314, 8.311], [9.754, 3.568, 9.721], [8.202, 10.749, 3.13], [10.609, 2.884, 1.821], [5.493, 4.003, 2.266], [4.686, 4.253, 10.03], [5.233, 5.584, 7.714], [1.803, 9.908, 6.063], [8.244, 1.912, 1.43], [3.738, 7.904, 8.745], [5.166, 6.921, 2.364], [10.74, 6.305, 9.014], [6.563, 9.609, 8.286], [10.574, 3.418, 7.217], [10.053, 5.745, 6.38], [7.775, 3.736, 7.468], [2.327, 0.083, 0.488], [7.142, 4.049, 0.133], [1.557, 1.507, 9.071], [2.173, 8.199, 3.245], [7.543, 0.902, 6.042], [8.297, 3.62, 4.71], [7.357, 1.648, 9.396], [5.16, 5.667, 4.822], [10.029, 0.285, 10.521], [2.131, 4.606, 8.27], [9.016, 8.128, 0.003], [8.479, 5.273, 2.292], [6.057, 6.939, 10.622], [5.276, 9.386, 3.501], [7.623, 7.887, 2.606], [1.229, 9.529, 8.638], [0.042, 5.525, 0.995], [9.098, 8.758, 8.287], [4.65, 10.87, 5.822], [4.757, 2.207, 8.23], [9.98, 0.697, 7.563], [6.898, 9.956, 0.163], [0.383, 4.443, 4.356], [3.959, 10.575, 8.93], [0.311, 0.599, 2.272], [2.681, 2.628, 2.985], [7.751, 6.314, 5.219], [9.918, 8.833, 5.844], [10.15, 9.063, 2.178], [2.618, 5.504, 2.94], [3.972, 8.902, 0.735], [10.296, 1.399, 4.706], [2.958, 4.175, 5.714], [5.556, 1.17, 2.769], [1.862, 3.347, 0.159], [5.381, 2.931, 5.123], [1.97, 1.693, 6.183], [2.93, 6.17, 10.782], [1.704, 6.606, 6.016], [4.922, 1.634, 0.194], [10.275, 6.921, 3.721]], "Sn": [[2.795, 9.378, 10.053], [9.398, 4.91, 8.203], [4.502, 6.179, 9.518], [1.096, 0.362, 7.495], [9.355, 5.264, 4.389], [1.084, 4.556, 6.39], [6.351, 2.438, 1.395]], "Zn": [[9.271, 1.587, 9.266], [1.291, 6.582, 4.033], [9.477, 1.493, 2.972], [0.784, 8.303, 6.315], [8.776, 7.327, 6.7]]}}, "run_times": ["r²SCAN response to a field in our DFT code, 4 runs (101 to 102 atoms): 29 to 47 s each on one H100."]}